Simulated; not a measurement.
{"material": "amorphous Ti₅₃Al₄₇ oxide", "nominal_atomic_percent": {"Al": 17.0, "O": 63.83, "Ti": 19.17}, "how_its_cells_were_made": "The learned potential PET-MAD-S 1.6 cooled 6 melts of about 100 atoms (starting temperature 3100 to 3300 K) at 68 to 73 K/ps, with its pressure corrected to DFT's, to 45% of their starting temperature, and then to 300 K in a few ps. VASP, in r²SCAN+rVV10 without spin, then relaxed each glass's atoms and volume at 0 K. Springs kept the hot anions from pairing. So fast a quench leaves more disorder than a real glass has, and the composition may really crystallise or unmix.", "cell": "Number 3 of 6. One cell's values scatter about the glass's.", "atoms_in_the_cell": {"Al": 16, "O": 62, "Ti": 19}, "structure": {"method": "A learned potential's quench, last relaxed in r²SCAN+rVV10 by our DFT code.", "cubic_cell_side_angstrom": 10.183, "positions_angstrom": {"Al": [[4.24, 4.91, 4.72], [0.88, 1.17, 1.95], [9.83, 0.87, 7.0], [7.63, 0.91, 2.28], [3.25, 7.26, 0.32], [3.95, 2.7, 8.33], [1.46, 3.89, 3.07], [3.7, 7.1, 3.05], [9.68, 8.99, 3.48], [0.63, 6.25, 1.84], [9.14, 3.47, 1.31], [3.86, 1.99, 2.18], [9.05, 2.4, 4.25], [7.26, 8.55, 8.46], [5.91, 6.8, 0.79], [7.04, 7.53, 3.75]], "O": [[5.33, 2.92, 1.82], [3.96, 2.71, 6.51], [9.38, 6.35, 5.76], [4.3, 1.34, 3.74], [6.08, 5.02, 1.03], [9.81, 7.58, 2.44], [7.61, 1.79, 0.7], [5.35, 7.89, 4.23], [3.91, 0.39, 1.43], [8.21, 9.53, 7.04], [4.57, 7.76, 1.55], [1.17, 7.14, 7.19], [0.99, 5.6, 3.66], [0.38, 4.49, 1.72], [2.15, 2.43, 2.11], [5.24, 4.05, 8.73], [9.62, 6.56, 0.33], [7.21, 7.11, 9.76], [0.06, 2.61, 0.15], [2.34, 6.8, 1.86], [8.08, 4.16, 10.05], [1.65, 4.71, 6.25], [0.0, 4.82, 8.42], [8.46, 9.29, 9.7], [8.77, 9.73, 2.02], [3.19, 8.85, 3.51], [5.64, 10.15, 5.08], [7.23, 5.83, 4.15], [6.27, 9.97, 2.25], [0.64, 0.25, 0.45], [2.94, 3.79, 4.2], [0.6, 8.31, 4.92], [8.48, 3.67, 5.41], [7.15, 7.38, 2.01], [5.34, 5.63, 6.0], [3.25, 8.83, 6.35], [9.3, 0.94, 5.35], [5.6, 3.6, 4.49], [9.5, 1.97, 2.45], [5.96, 7.75, 7.26], [0.83, 2.26, 7.03], [1.99, 6.29, 9.68], [3.64, 6.28, 7.46], [9.17, 1.58, 8.44], [2.24, 0.97, 5.4], [0.62, 2.96, 4.36], [7.33, 5.33, 7.67], [0.88, 10.16, 3.27], [3.09, 8.77, 9.46], [4.96, 1.94, 9.65], [4.7, 5.58, 3.12], [5.87, 9.48, 9.26], [7.44, 1.51, 3.93], [4.72, 6.53, 9.63], [7.93, 3.88, 2.56], [8.12, 8.74, 4.43], [6.67, 1.67, 6.48], [3.25, 0.83, 8.33], [0.65, 9.65, 7.39], [3.15, 6.53, 4.82], [2.4, 3.61, 8.69], [8.79, 7.36, 8.04]], "Ti": [[5.42, 5.78, 8.07], [1.21, 6.18, 5.3], [9.18, 0.78, 10.08], [6.22, 3.29, 0.19], [4.9, 9.77, 3.28], [1.99, 2.79, 5.61], [5.28, 1.98, 5.34], [2.01, 5.64, 8.09], [0.56, 3.11, 8.69], [6.28, 4.46, 2.89], [2.01, 9.55, 4.66], [4.63, 7.49, 6.03], [8.58, 8.03, 0.98], [2.45, 9.45, 7.88], [4.44, 0.09, 9.85], [9.72, 8.02, 6.74], [7.86, 5.22, 5.8], [8.62, 5.68, 9.14], [7.44, 0.25, 5.54]]}}, "density": {"method": "The volume that VASP's r²SCAN+rVV10 gave after the learned potential's quench.", "known_error": "It was 4% from the measured density (root mean square) in 45 oxide glasses and dense films.", "g_per_cm3": 3.67}, "thermal_conductivity": {"method": "Calculated by the harmonic theory of Allen and Feldman, in r²SCAN+rVV10 without spin, by our plane-wave PAW DFT code. That relaxed the cell's atoms again at its volume, to 0.003 eV/Å, and found its force constants by perturbation theory, at 500 eV and Γ. They were interpolated to 4×4×4 wavevectors, with the long-ranged forces of the Born charges. A mode's diffusivity sums its couplings to the others by the heat flux, and we gave that sum's delta function a Gaussian's standard deviation of 1.4 meV, which is four spacings of the lower half of the modes. The modes have Bose–Einstein statistics, and the structure is frozen at every temperature. Anharmonicity, the long free paths of sound waves, any electrons' heat and a film's interfaces are left out.", "known_error": "It usually reads low, and it failed its check on films. For about 55 bulk oxide glasses at room temperature, it gave a median 0.8 of the measured value, and 0.65 to 1.1 for eight in ten. About a quarter of those were measured as diffusivities, which we multiplied by our own heat capacities. For 19 oxide and nitride films the median was 0.8 too, but that range was 0.5 to 1.6, and it predicted the changes between one laboratory's films no better than assuming none. In–Zn and In–Ga–Zn oxides read 0.45 to 0.75, and no oxide of Hf or Zr could be checked. Other temperatures are nearly unchecked, and the cold values can be much lower still, as Si₃N₄'s was at 100 K.", "at_300_k_w_per_m_k": 1.38, "along_x_y_and_z_at_300_k_w_per_m_k": [1.37, 1.39, 1.37], "by_temperature_w_per_m_k": {"100 K": 0.554, "150 K": 0.857, "200 K": 1.09, "250 K": 1.26, "300 K": 1.38, "400 K": 1.53, "500 K": 1.62, "600 K": 1.68}}, "dielectric_response": {"method": "Perturbation theory in r²SCAN+rVV10 by our DFT code, on a shifted 2×2×2 mesh, with the ions' part from the harmonic modes at Γ. One soft mode can dominate that part in a cell.", "known_error": "These weren't themselves checked against measurements. In 356 oxide cells both constants were a median 2% above those of a method in VASP, whose static constant erred by about 25% against measured oxides. That one was 1.6 to 1.8 times too high for five of nine films with much La or Zr, and only 0.4 to 0.6 of the four highest measured constants, those of Nb₂O₅, SrTa₂O₆, LaLuO₃ and a bismuth borate.", "electronic_dielectric_constant": 4.36, "static_dielectric_constant": 24.1, "mean_born_charges_e": {"Al": 3.21, "O": -2.28, "Ti": 4.73}}, "run_times": ["r²SCAN+rVV10 relaxation, perturbation theory with a field and Allen–Feldman sums in our DFT code (97 atoms): 425 s on 16 vCPUs (AMD EPYC)."]}